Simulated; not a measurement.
{"formula": "Pd5Pt6Ag", "space_group": "Immm", "property": "Bader charges", "method": {"name": "r²SCAN, with Bader's analysis of the density", "program": "our DFT code", "known_error": "In our tests on over 100 crystals, our DFT code's and VASP's mean charges of an element differed by 0.01 e in the median, and by about 0.3 e at most, in perchlorates, where our DFT code's match a calculation with all the electrons."}, "notes": ["A Bader charge is not an oxidation state: in a salt it's usually smaller, and in an alloy it also counts how the atoms share the space.", "Our own script averages the atoms' charges, and gives any maximum of the density on a bond between two like atoms of a non-metal or metalloid to those atoms.", "Electrons between the atoms, as in an electride, count as an atom's unless the density has a maximum there.", "The values leave out spin–orbit coupling."], "caution": "The crystal's structure or ground state is in some doubt; see the notes after the results.", "values": {"mean_charges_e": {"Pd": 0.13, "Pt": -0.15, "Ag": 0.27}, "mean_basin_volumes_Å3": {"Pd": 14.0, "Pt": 16.5, "Ag": 13.7}}, "structure": {"cell": {"a": 3.919, "b": 7.956, "c": 11.727}, "sites": [["Pd", "2a", 0, 0, 0], ["Pd", "4i", 0, 0, 0.3354], ["Pd", "4j", 0.5, 0, 0.1677], ["Pt", "4h", 0, 0.2555, 0.5], ["Pt", "8l", 0, 0.247, 0.1677], ["Ag", "2d", 0.5, 0, 0.5]], "relaxed_in": "r²SCAN", "starting_structure": "a calculated one from the Alexandria database"}, "ground_state": {"method": "r²SCAN", "program": "our DFT code", "energy_above_hull_meV_per_atom": 24, "magnetic_order": "ferromagnetic", "kind_of_order_is_decided_in_this_method": false}, "notes_on_the_results": {"notes": ["The remaining notes are on the crystal's structure and ground state.", "The magnetic order is undecided, since the lowest states are too close to rank with confidence. DFT often gives a metal weak moments that the real one lacks, so this one's may not be real."]}, "run_times": {"this_property": ["Our DFT code, r²SCAN single point with Bader charges (12 atoms, 540 k-points, spin-polarised): 55 s on 16 vCPUs (AMD EPYC)."]}}